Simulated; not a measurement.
{"what": "Modifying a surface, as before an etch: OH replaced by F, on Ge(100)-(2×1), with one OH and one H on each dimer, and every OH on the same side of the row", "coverage": "3 exchanges in the cell, which is 2.3 per nm², or 3/8 for each (1×1) cell of the unreconstructed face", "series": "The coverage changes, through 1, 2, 3 and 4 in the cell.", "method": "Plane-wave PAW DFT in our DFT code, with a smooth cutoff centred on 570 eV, a Γ-centred 3×3 mesh, a dipole correction, and Gaussian smearing of 0.02 eV, extrapolated to zero. Slabs and gases were relaxed in r²SCAN+rVV10. RPBE, rev-vdW-DF2 and HSE06 are single points on the r²SCAN+rVV10 structures and lattice, and of those only rev-vdW-DF2 has dispersion. The cell keeps the untreated lattice, so a modified layer can be strained. Energies have no zero-point, thermal or spin–orbit terms, and none is a barrier. Each slab's energy had a search for lower electronic states, spin-polarised ones included (a lighter one in HSE06). Each gas is the lowest of a few shapes, in each functional's own lowest spin, which needn't be the measured ground state.", "starting_surface": "Ge₅₆H₂₄O₄, over 128.0 Å². The slab was cut from the bulk crystal, with 7 atomic layers and an H-capped back. The lowest 2 layers and their H are held. The best arrangements from annealing with the learned potential PET-MAD-S were at most 0.01 eV lower in DFT.", "search": "Basin hopping with short anneals, on the learned potentials PET-MAD-XS and PET-MAD-S (1.6), which have no spin, tried 5,010 structures, with the added atoms on the surface, in its bonds and beneath it. The lowest structures on like materials and with other added elements were also tried here, first on a learned potential. The surface's own atoms could move, but none was added or lost beyond the exchange, which fixes only the net composition. A structure didn't count if a molecule had come off (but for a hydride that hydrogen bonds hold), if two like added atoms had bonded, if one lay among the held atoms, or if it stood over 6 Å above the starting top. Nor did one in which another OH had come apart, though that can be downhill by itself. DFT calculated 17 of them and relaxed 10, with PET-MAD-S choosing the optimiser's steps. The lowest in this cell needn't be the real surface's form, nor one that it can reach.", "known_errors": "This kind's check against measurements passed for structures, and missed for energies and levels. In r²SCAN+rVV10, 25 bond lengths of adatoms on metals, Si and Ge were off by a mean 1.3% (0.03 Å), and the commonest site was right in all 30 layers, though for I on Ni(100) the lowest structure was a rebuilt one, and not the measured overlayer. It overbound H, O, Cl and I on metals by a mean 12% of the bond to the free atom (0.41 eV in 14 cases, against a mark of 8%), and by 28% in the four with a halogen. On those 14, rev-vdW-DF2 erred by 12% and RPBE by 5%. They take the lowest calculated coverage, which can be below the measured one. In r²SCAN+rVV10, eight changes of a work function, ionisation energy or electron affinity were off by a mean 38% (0.51 eV, against a mark of 25%), and 11 of 12 measured signs were right. The largest error was 87% (2.6 eV), for O on diamond, where the search found a rebuilt layer that the real surface needn't have. No binding energy was checked on a semiconductor. Against nine measured enthalpies of reactions among main-group gases, the bare electronic energies were off by a mean 2% (0.16 eV) in r²SCAN+rVV10, 8% in RPBE, 5% in rev-vdW-DF2 and 2% in HSE06. Against four of tungsten's fluorides, which also lack spin–orbit coupling, r²SCAN+rVV10 overbound by a mean 7% (0.9 eV). Removal energies haven't been checked against measurements, and aren't etch rates. They can jump by several eV between coverages, with how well the hole heals. Of about 1,600 whose remaining atoms another calculation also reached, a fifth were over 10% lower with the rest in its lowest known form. RPBE's removal energies can be far below the others'. In one test each on Si, TiN and HfO₂, relaxing the slabs in RPBE at its own volume raised them by 1, 5 and 19% (up to 0.65 eV), which closed under a fifth of that difference. A second search, twice as hard and from another seed, ended over 0.05 eV a cell above or below the first in 3 of 78 plain overlayers, and in 33 of 76 rebuilt layers. Those 33 differed by a median 3% of the mean reaction energy (0.04 eV), and four by over 10%. On the same structures and one k-point, VASP differed from our DFT code by a mean 0.7% in both 173 reaction energies (0.01 eV) and 100 removal energies (0.03 eV).", "lowest_structure_in_r²SCAN+rVV10": "The added atoms lie on the surface, and break none of its back bonds.", "reaction_energies_eV (negative is downhill)": [{"reaction": "OH(surface) + HF(g) → F(surface) + H₂O(g)", "mean_from_the_starting_surface": {"r²SCAN+rVV10": -0.28, "RPBE": -0.31, "rev-vdW-DF2": -0.26, "HSE06": -0.29}, "methods_on_its_sign": "they agree", "mean_from_2_to_3_in_the_cell": {"r²SCAN+rVV10": -0.26, "RPBE": -0.21, "rev-vdW-DF2": -0.19, "HSE06": -0.25}}, {"reaction": "OH(surface) + 1/2 F₂(g) → F(surface) + 1/2 O₂(g) + 1/2 H₂(g)", "mean_from_the_starting_surface": {"r²SCAN+rVV10": -0.61, "RPBE": -0.65, "rev-vdW-DF2": -0.55, "HSE06": -0.58}, "methods_on_its_sign": "they agree"}], "taking_off_an_atom": {"about": "The energy to take one atom of the surface into the gas, alone or with ligands from within 5 Å. PET-MAD-S ranked up to 12 unlike atoms that have enough within that reach, mostly with only their own and the nearest others, and DFT relaxed what the easiest of those left behind. That had no further search, so each value is an upper bound on its reaction's energy in this cell. A lone atom was taken from a modified site. Bonds and moves are net changes, since a like atom can drop into the hole. Only these products were tried.", "from_this_surface": [{"leaves_as": "GeF(g)", "its_unpaired_electrons_in_r²SCAN+rVV10": 1, "energy_eV": {"r²SCAN+rVV10": 4.88, "RPBE": 3.52, "rev-vdW-DF2": 4.08, "HSE06": 4.68}, "methods_on_the_sign": "they agree", "bonds_cut": {"Ge–Ge": 3}, "its_ligands": "It had 1 of its 1 ligand already. For this product no atom was tried with its neighbours' ligands, which could cost less.", "atoms_tried": 3, "largest_move_of_the_rest_Å": 1.53}, {"leaves_as": "GeF₂(g)", "its_unpaired_electrons_in_r²SCAN+rVV10": 0, "energy_eV": {"r²SCAN+rVV10": 3.83, "RPBE": 2.28, "rev-vdW-DF2": 2.72, "HSE06": 3.61}, "methods_on_the_sign": "they agree", "bonds_cut": {"Ge–Ge": 3, "Ge–F": 1}, "its_ligands": "It had 1 of its 2 ligands, and took 1 from other atoms.", "atoms_tried": 5, "largest_move_of_the_rest_Å": 1.77}], "from_the_starting_surface": [{"leaves_as": "GeH(g)", "its_unpaired_electrons_in_r²SCAN+rVV10": 1, "energy_eV": {"r²SCAN+rVV10": 5.63, "RPBE": 4.4, "rev-vdW-DF2": 4.88, "HSE06": 5.51}, "methods_on_the_sign": "they agree", "bonds_cut": {"Ge–Ge": 3}, "its_ligands": "It had 1 of its 1 ligand already. For this product no atom was tried with its neighbours' ligands, which could cost less.", "atoms_tried": 2, "largest_move_of_the_rest_Å": 1.67}]}, "the_modified_layer": {"about": "All in r²SCAN+rVV10, as means over each group. For the surface's own atoms, two numbers are the values before and after the modification. Bonds are judged by distance. A back bond joins two of the starting surface's atoms, other than H and terminal groups, and counts as broken once it's 25% longer or another atom has gone into it. ICOHP (more negative for a stronger covalent bond, and not a bond energy) and the bond order ICOBI come from our DFT code's own, still provisional projection, and compare only between bonds of the same elements. Bader's charges are left out where their basins are in doubt. Löwdin's depend on the projection, and show only trends.", "added_atoms": [{"atoms": "3 F, bonded to 1 Ge", "height_over_those_Å": 1.64, "Bader_charge_e": -0.72, "Löwdin_charge_e": -0.48, "F–Ge": {"length_Å": 1.754, "ICOHP_eV": -6.77, "ICOBI": 0.66}}], "lowest_and_highest_added_atom_over_the_starting_top_Å": [-0.54, -0.53], "mean_distance_to_the_nearest_like_added_atom_Å": {"F": 4.27}, "the_surface's_atoms": [{"atoms": "3 Ge, bonded to 1 F of the added atoms", "rise_Å": -0.07, "Bader_charge_e": [0.42, 0.68], "change_of_Löwdin_charge_e": 0.38, "back_bonds_an_atom": {"before": 3.0, "kept": 3.0}, "kept_back_bonds": {"to": "Ge", "length_Å": [2.468, 2.466], "ICOHP_eV": [-5.08, -5.15], "ICOBI": [0.869, 0.857]}}], "broken_back_bonds_in_the_cell": 0}, "levels_eV": {"about": "The edges are the highest filled and lowest empty levels on the mesh, from the vacuum over the top face. The whole slab's are often states of its untreated back, so the upper half's take only levels with a third or more of their weight above about the starting slab's middle, and can jump by 1 eV or more as a level crosses that share. They are a thin slab's, which may be surface states, and aren't the bulk's ionisation energy or electron affinity.", "edges": {"r²SCAN+rVV10": {"before": {"whole_slab": [-5.06, -3.68], "upper_half": [-5.06, -3.68]}, "after": {"whole_slab": [-5.83, -4.44], "upper_half": [-5.83, -4.44]}}, "HSE06": {"before": {"whole_slab": [-5.29, -3.54], "upper_half": [-5.29, -3.54]}, "after": {"whole_slab": [-6.06, -4.29], "upper_half": [-6.06, -4.29]}}}, "rise_of_the_vacuum_level_over_the_held_atoms'_potential": {"r²SCAN+rVV10": 0.78, "RPBE": 0.74, "rev-vdW-DF2": 0.75, "HSE06": 0.78}}, "other_structures": {"others_that_r²SCAN+rVV10_relaxed_to_within_0.01_to_0.2_eV_a_cell": 5}, "structure": {"about": "Relaxed in r²SCAN+rVV10, in Cartesian Å, and without its 56 deepest atoms.", "cell": [[11.313, 0.0, 0.0], [0.0, 11.313, 0.0], [0.0, 0.0, 31.0]], "added": ["F 8.57 2.67 12.85", "F 8.38 8.61 12.84", "F 0.26 5.63 12.84"], "others": ["H 2.24 7.92 13.29", "O 2.88 8.51 12.88", "H 11.17 0.16 12.74", "H 5.82 11.16 12.73", "H 5.50 5.79 12.73", "H 2.68 3.00 12.72", "Ge 5.13 6.17 11.29", "Ge 10.82 0.51 11.29", "Ge 6.17 10.80 11.29", "Ge 2.34 3.33 11.27", "Ge 3.36 7.96 11.25", "Ge 9.03 2.25 11.21", "Ge 7.94 9.03 11.20", "Ge 0.59 5.11 11.19", "Ge 9.96 4.18 10.02", "Ge 4.32 9.83 10.01", "Ge 6.98 7.12 10.01", "Ge 1.34 1.49 10.01", "Ge 4.18 4.32 10.00", "Ge 9.85 9.98 10.00", "Ge 7.12 1.32 10.00", "Ge 1.50 7.01 9.96"]}, "run_times": ["r²SCAN+rVV10 relaxation of the starting surface in our DFT code, with other functionals' single points (84 atoms): 791 s on 16 vCPUs (AMD EPYC).", "r²SCAN+rVV10 relaxations of a gas in our DFT code, with other functionals' single points, 8 runs (2 to 3 atoms): 29 to 1,851 s each on 8 vCPUs (AMD EPYC).", "r²SCAN+rVV10 relaxations with the treatment undone, in our DFT code (84 atoms): 999 s on 16 vCPUs (AMD EPYC 9755).", "r²SCAN+rVV10 relaxations of the surfaces that products leave behind, in our DFT code, with other functionals' single points (82 atoms): 9,849 s on 16 vCPUs (Intel Xeon).", "HSE06 single points in our DFT code, from r²SCAN+rVV10's states, 2 runs (81 to 84 atoms): 111 to 139 s each on one H100.", "basin hopping on the learned potentials PET-MAD-XS and PET-MAD-S (1.6), 2 runs (81 atoms): 722 to 745 s each on 16 vCPUs (Intel Xeon).", "r²SCAN+rVV10 relaxations of a coverage's candidates in our DFT code, with other functionals' single points, 2 runs (81 atoms): 2,085 to 7,908 s each on 16 vCPUs (AMD EPYC 9755, Intel Xeon).", "relaxations with a learned potential, and not DFT, 2 runs (81 atoms): 1 s each on one shared H100.", "r²SCAN+rVV10 relaxations of the surfaces that products leave behind, in our DFT code, with other functionals' single points (78 atoms): 12,133 s on 32 vCPUs (Intel Xeon)."]}